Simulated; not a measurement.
{"title": "HF splitting its H–F bond over YF₃ and O, with H₂O as the proton's relay, on fluorinated bixbyite Y₂O₃(111), with 9.3 F per nm²", "sort": "a cation's further halogenation", "process": "chemical etching, by neutral molecules or atoms in a vacuum, with no ions, light or solvent", "equation": "*YF₃ + *O + HF(g) + H₂O(g) → *YF₃–F + *O–H + H₂O(g)", "notation": "A star marks an atom that is bound to the rest of the solid, a dot a dangling bond, and (g) one molecule or atom in the gas. A cation is written with every halogen that touches it, shared ones included, and without its other anions, so that isn't its valence.", "surface": "fluorinated bixbyite Y₂O₃(111), with 9.3 F per nm².", "molecules": ["HF, hydrogen fluoride", "H₂O, water"], "series": [{"series": "A molecule parts over two of the surface's atoms (the etchant: HF; the surface: fluorinated bixbyite Y₂O₃(111), with 9.3 F per nm²; the site: 1; the cation's halogens: F₃; the atoms to which its halves are drawn: Y and O)", "what_changes": "the proton's relay", "here": "H₂O"}, {"series": "A molecule parts over two of the surface's atoms (the etchant: HF; the proton's relay: H₂O; the cation's halogens: F₃; the atoms to which its halves are drawn: a cation and O)", "what_changes": "the surface and its site", "here": "fluorinated bixbyite Y₂O₃(111), with 9.3 F per nm²; site 1, Y and O"}], "method": {"slab": "The slab was cut from the bulk crystal, with 3 trilayers, of which the lowest is held. Some of the top layer's O were each exchanged for two F, at places that were sought with the learned potential PET-MAD and ranked in r²SCAN+rVV10. That layer is a disordered oxyfluoride, with one F in six below the plane of its Y, and one in the next trilayer. Its back is bare and relaxed. For this record DFT relaxed all but the 40 held atoms of the slab's 129 (Y₄₈O₆₃F₁₈), in a periodic cell of 14.97 by 14.97 Å at 120° (1.94 nm²) that is 25 Å high. The cell's sides and the held atoms' places were set beforehand, with our DFT code, another plane-wave PAW code.", "dft": "Plane-wave PAW DFT in VASP 6.6.1, with a cutoff of 500 eV, the Γ point alone, Gaussian smearing of 0.01 eV and a dipole correction. Each gas is one molecule in a box, at the same cutoff. The PAW datasets are VASP's F_GW_new, H_GW, O_GW_new and Y_sv, whose projectors are applied in real space on slabs. Structures were converged on r²SCAN+rVV10's own forces, to 0.03 eV/Å unless a doubt says otherwise, by our optimiser, in which a learned potential only chooses the next point. A few later relaxations took BFGS steps instead. Each energy is then a single point from a fresh start, with its total moment held at a whole number. Where a closed shell on a slab had orbitals that polarise easily, or a narrow gap, a start with opposed moments was tried too, and a triplet if that won, if the gap was narrow or, in r²SCAN+rVV10, if one atom had filled and empty levels close together. A molecule with a small gap was tried at other total moments. Other methods began from r²SCAN+rVV10's moments, and on a slab kept an open shell's total. The lowest state is given, and that search can miss a lower one. The values in HSE06-D3(BJ), rev-vdW-DF2 and RPBE are such single points on r²SCAN+rVV10's structures, and not those methods' own minima or saddles. RPBE has no dispersion term, so can put a state that dispersion binds, as it does a large adsorbed molecule, far too high. Short launches in RPBE start each run, seed its spins, and print the charges of r²SCAN+rVV10's orbitals, which they then hold still. Their energies and forces, of which VASP can warn, aren't used. HSE06's exact exchange is on VASP's coarser grid (PRECFOCK = Fast), which by an estimate puts about 1% of such cases off by 0.02 to 0.05 eV, or over 10% of a small value.", "search": "Paths were searched with the potential PET-MAD (PET-MAD-S 1.6, learned from r²SCAN without spin), with D3(BJ) added. From 3 choices of reacting atoms it relaxed 157 poses with the bonds half made, tried to climb from 7 of them to saddles, and drove the bonds from 16 other starts, and found 9 paths, repeats included. 6 of the lowest paths were then tried in DFT. The record gives one that runs downhill from the gas if there is one, and otherwise the lowest, preferring those without side reactions. Each saddle has a negative curvature in DFT, and was followed down on both sides. A lower path, or another reaction altogether, may exist. Any barrier between the gas and the path's start wasn't searched for in DFT. Beside those counts, a second search from 28 new starts, with another learned potential, offered DFT two further paths. The path that is given came from it. The lowest product was also sought by a second search, from new starts.", "zero_point_terms": "They are harmonic, from the vibrations of 15 atoms at and around the reacting bonds, with all the others held. DFT's are from central differences of 0.03 Å, which soften the turning of an X–H, so that a free H₂'s or HF's reads up to about 200i cm⁻¹. "}, "known_errors": ["This sort of step hasn't been checked against measurements. Where 17 saddles from the same search were set against experiments, mostly for small molecules on silicon and metals, r²SCAN+rVV10's energy from the gas was off by 0.38 eV on average (70% of their mean size), and too low in 16. These checks, and any counts of repeated searches, are from calculations in our DFT code, another code. The quickest 26 of 28 steps that were searched afresh in both codes had the same sort of outcome, though in one a search found only a part of the path. Their r²SCAN+rVV10 barriers and other energies differed by a mean 0.018 eV (under 2%), and by at most 0.05 eV but for two reaction energies (0.13 and 0.28 eV), whose searches probably found different products. The other 2 weren't compared.", "In a random 44 steps with a whole barrier, a harder search from another seed moved that by a mean 0.04 eV (3%), and lowered no highest saddle by over 0.05 eV, but in two it found only a barrier 0.3 or 0.5 eV (5 or 48%) higher. Of eight with a partial or stray path, it lowered one by 1.05 eV (75% of those barriers' mean). Of 11 with no barrier, it gave a saddle in one. ", "Energies are electronic ones, extrapolated to no smearing, with no zero-point, thermal or entropy terms and no spin–orbit coupling. They hold for this slab and coverage, and the slab's size wasn't varied for this case."], "doubts": ["Some of these results are doubtful; see the notes after them."], "reacting_bonds": {"mechanism_searched": "The molecule's F goes to Y. Its H goes to O. The proton goes by way of H₂O, which takes it and gives up one of its own.", "site_and_mechanism": "over two bonded atoms", "bonds_to_form": ["Y103–F130", "O132–H131", "O85–H133"], "bonds_to_break": ["F130–H131", "O132–H133"], "bonds_free_to_break_or_stay": ["Y103–O85"]}, "outcome": "One saddle was found on the path. The step's largest rise is from the adsorbed complex to the products apart.", "values": [{"quantity": "barrier", "definition": "The energy of the saddle less that of the adsorbed complex. The path itself starts 0.13 eV above the latter, and no barrier between those two was calculated.", "eV": {"r²SCAN+rVV10": 0.92, "HSE06-D3(BJ)": 0.98, "rev-vdW-DF2": 0.96, "RPBE": 1.26}, "agreement": "The slab's 3 methods with dispersion span 0.06 eV, or 7% of r²SCAN+rVV10's value.", "zero_point_term_to_add_eV": {"r²SCAN+rVV10": -0.11}}, {"quantity": "saddle's energy from the gas", "definition": "The energy of the saddle less that of the reactants apart. It's negative where the saddle lies below the gas's level.", "eV": {"r²SCAN+rVV10": -0.68, "HSE06-D3(BJ)": -0.44, "rev-vdW-DF2": -0.45, "RPBE": 0.48}, "agreement": "The slab's 3 methods with dispersion agree on the sign, and span 0.24 eV, or 35% of r²SCAN+rVV10's value. RPBE, without dispersion, has the opposite sign to r²SCAN+rVV10.", "zero_point_term_to_add_eV": {"r²SCAN+rVV10": 0.08}}, {"quantity": "reverse barrier", "definition": "The energy of the saddle less that of the path's end.", "eV": {"r²SCAN+rVV10": 0.49, "HSE06-D3(BJ)": 0.55, "rev-vdW-DF2": 0.41, "RPBE": 0.49}, "agreement": "The slab's 3 methods with dispersion span 0.14 eV, or 29% of r²SCAN+rVV10's value.", "zero_point_term_to_add_eV": {"r²SCAN+rVV10": -0.17}}, {"quantity": "largest rise", "definition": "Each method's own largest rise from one state to a later one, between the reactants and the products, among the states that it calculated. In r²SCAN+rVV10 it's from the adsorbed complex to the products apart. In r²SCAN+rVV10 its surface after the step lies 1.20 eV above the lowest product found, so a better way to the gas may need up to that much less.", "eV": {"r²SCAN+rVV10": 1.31, "HSE06-D3(BJ)": 1.26, "rev-vdW-DF2": 1.28, "RPBE": 1.26}, "agreement": "The slab's 3 methods with dispersion span 0.05 eV, or 4% of r²SCAN+rVV10's value.", "zero_point_term_to_add_eV": {"r²SCAN+rVV10": -0.09}}, {"quantity": "adsorption energy", "definition": "The energy of the adsorbed complex less that of the reactants apart. It's negative where the gas binds, before it reacts. Only places near the reacting sites were searched.", "eV": {"r²SCAN+rVV10": -1.6, "HSE06-D3(BJ)": -1.42, "rev-vdW-DF2": -1.42, "RPBE": -0.78}, "agreement": "The slab's 3 methods with dispersion agree on the sign, and span 0.18 eV, or 11% of r²SCAN+rVV10's value. RPBE, without dispersion, has the same sign as r²SCAN+rVV10.", "zero_point_term_to_add_eV": {"r²SCAN+rVV10": 0.19}}, {"quantity": "reaction energy", "definition": "The energy of the products apart less that of the reactants apart. It's negative where the step releases energy. The surface after was relaxed from this path's end, and may not be in its lowest form.", "eV": {"r²SCAN+rVV10": -0.29, "HSE06-D3(BJ)": -0.16, "rev-vdW-DF2": -0.14, "RPBE": 0.18}, "agreement": "The slab's 3 methods with dispersion agree on the sign, and span 0.15 eV, or 52% of r²SCAN+rVV10's value. RPBE, without dispersion, has the opposite sign to r²SCAN+rVV10.", "zero_point_term_to_add_eV": {"r²SCAN+rVV10": 0.1}}, {"quantity": "reaction energy to the lowest product found", "definition": "The same equation's energy, to the lowest product found, which was built from another halogen's product of this step, and relaxed by DFT. No path to that product was calculated. This case's series take this value. In it O88 is bonded to Y106, Y99, Y68 and Y103; Y103 is bonded to F130, O85, O88, F123, F115, O83 and F118; O119 is bonded to H133, Y105, Y100 and Y98; F130 is bonded to Y103; H133 is bonded to O119.", "eV": {"r²SCAN+rVV10": -1.49, "HSE06-D3(BJ)": -1.38, "rev-vdW-DF2": -1.29, "RPBE": -0.91}, "agreement": "The slab's 3 methods with dispersion agree on the sign, and span 0.20 eV, or 13% of r²SCAN+rVV10's value. RPBE, without dispersion, has the same sign as r²SCAN+rVV10."}, {"quantity": "reaction energy before anything leaves", "definition": "The energy of the path's end less that of the reactants apart.", "eV": {"r²SCAN+rVV10": -1.17, "HSE06-D3(BJ)": -0.99, "rev-vdW-DF2": -0.86, "RPBE": -0.01}, "agreement": "The slab's 3 methods with dispersion agree on the sign, and span 0.31 eV, or 26% of r²SCAN+rVV10's value.", "zero_point_term_to_add_eV": {"r²SCAN+rVV10": 0.25}}, {"quantity": "desorption energy of what leaves", "definition": "The energy of the products apart less that of the path's end. It includes the surface's relaxation afterwards, and no barrier to it was searched for. In r²SCAN+rVV10 its surface after the step lies 1.20 eV above the lowest product found, so a better way to the gas may need up to that much less.", "eV": {"r²SCAN+rVV10": 0.88, "HSE06-D3(BJ)": 0.83, "rev-vdW-DF2": 0.73, "RPBE": 0.19}, "agreement": "The slab's 3 methods with dispersion agree on the sign, and span 0.15 eV, or 17% of r²SCAN+rVV10's value. RPBE, without dispersion, has the same sign as r²SCAN+rVV10.", "zero_point_term_to_add_eV": {"r²SCAN+rVV10": -0.15}}], "rate_constants": {"about": "log₁₀ of rates in s⁻¹ over one saddle at one site, by harmonic transition-state theory. Each takes its method's energies, and r²SCAN+rVV10's quantum vibrations of the atoms that the zero-point terms cover, with those under 50 cm⁻¹ raised to that. The spread is that of the methods with dispersion. It isn't the whole error, since tunnelling, other paths, anharmonic motion and the other atoms' entropy are left out. None is given where a barrier is too low for the theory, or from a molecule that the method binds by under 3kT. They haven't been checked against measurements, and aren't rates of growth or etching.", "tables": [{"of": "From the adsorbed complex over the saddle. The molecule can desorb instead, so this doesn't rank gases by how readily they react. The products lie above this saddle, so the whole step can be far slower.", "rates": [{"celsius": 25, "log10_per_second": {"r²SCAN+rVV10": -1.3, "HSE06-D3(BJ)": -2.3, "rev-vdW-DF2": -2.0, "RPBE": -7.1}, "spread_in_decades": 1.0}, {"celsius": 250, "log10_per_second": {"r²SCAN+rVV10": 4.5, "HSE06-D3(BJ)": 4.0, "rev-vdW-DF2": 4.1, "RPBE": 1.3}, "spread_in_decades": 0.5}, {"celsius": 600, "log10_per_second": {"r²SCAN+rVV10": 7.7, "HSE06-D3(BJ)": 7.3, "rev-vdW-DF2": 7.4, "RPBE": 5.7}, "spread_in_decades": 0.4}]}, {"of": "Backwards from the path's end over the saddle. The molecule can desorb instead, so this doesn't rank gases by how readily they react.", "rates": [{"celsius": 25, "log10_per_second": {"r²SCAN+rVV10": 7.0, "HSE06-D3(BJ)": 6.1, "rev-vdW-DF2": 8.4, "RPBE": null}, "spread_in_decades": 2.3}, {"celsius": 250, "log10_per_second": {"r²SCAN+rVV10": 9.3, "HSE06-D3(BJ)": 8.8, "rev-vdW-DF2": 10.1, "RPBE": null}, "spread_in_decades": 1.3}, {"celsius": 600, "log10_per_second": {"r²SCAN+rVV10": 10.6, "HSE06-D3(BJ)": 10.3, "rev-vdW-DF2": 11.1, "RPBE": null}, "spread_in_decades": 0.8}]}]}, "states": {"about": "All of these are r²SCAN+rVV10's, unless a key names another method. An atom's number is its place in the cell, and a bonded neighbour is any atom within about 1.3 times the sum of the covalent radii, which at a saddle can be a mere contact. Energies count from the surface before the step, with any arriving gas far away. An imaginary wavenumber is from DFT's curvature along a direction that the optimiser's model gave, so its size is roughly a lower limit. Stiff vibrations are the harmonic ones above 1300 cm⁻¹, of the atoms around the reacting bonds alone. A slab's gap and edges are those of the whole thin slab at its k-points, surface states and underside included, so they aren't the material's own. Where a molecule has no bound empty level, its LUMO is a state of its box. The dipole is the whole cell's, and is positive where its positive end is on top. Bader's charges are from VASP's smooth valence density, in basins that critic2 found, and in tests lay up to 0.23 e from those of our DFT code (about 6% of Si's, and 10% of H's). ", "in_order": [{"state": "the surface before the step", "is": "a minimum", "lengths_Å": {"Y103–O85": 2.18}, "bonded_neighbours_Å": {"O85": "Y103 2.18, Y95 2.27, Y61 2.32, Y97 2.37", "Y103": "O85 2.18, O88 2.20, O83 2.25, F123 2.30, F115 2.30, F118 2.41"}, "bader_charges_e": {"O85": -1.45, "Y103": 2.29}, "gap_eV": {"r²SCAN+rVV10": 3.57, "HSE06-D3(BJ)": 4.44}, "band_edges_from_the_vacuum_eV": {"r²SCAN+rVV10": {"highest_filled": -5.62, "lowest_empty": -2.05}, "HSE06-D3(BJ)": {"highest_filled": -6.3, "lowest_empty": -1.87}}, "dipole_e_Å": 0.09}, {"state": "the first arriving gas", "is": "a molecule of HF", "lengths_Å": {"F130–H131": 0.92}, "stiff_vibrations_per_cm": [4055], "bonded_neighbours_Å": {"F130": "H131 0.92", "H131": "F130 0.92"}, "bader_charges_e": {"F130": -0.77, "H131": 0.77}, "homo_lumo_gap_eV": {"r²SCAN+rVV10": 9.72, "HSE06-D3(BJ)": 10.73}}, {"state": "the second arriving gas", "is": "a molecule of H₂O", "lengths_Å": {"O132–H133": 0.96}, "stiff_vibrations_per_cm": [1629, 3778, 3882], "bonded_neighbours_Å": {"O132": "H133 0.96, H134 0.96", "H133": "O132 0.96"}, "bader_charges_e": {"O132": -1.25, "H133": 0.62}, "homo_lumo_gap_eV": {"r²SCAN+rVV10": 7.19, "HSE06-D3(BJ)": 7.95}}, {"state": "the adsorbed complex", "is": "a minimum off the path, the lowest that was found with the gas whole, which may lie at another site", "energy_eV": -1.6, "lengths_Å": {"O132–H131": 1.33, "F130–H131": 1.06, "O132–H133": 0.98, "F130–Y103": 2.3, "H133–F125": 1.75}, "stiff_vibrations_per_cm": [1309, 1414, 1701, 1849, 3420, 3518], "bonded_neighbours_Å": {"Y103": "O85 2.20, O88 2.24, O83 2.24, F130 2.30, F115 2.35, F118 2.43, F123 2.49", "F125": "Y106 2.32, Y99 2.38", "F130": "H131 1.06, Y103 2.30", "H131": "F130 1.06", "O132": "H134 0.98, H133 0.98", "H133": "O132 0.98"}, "bader_charges_e": {"Y103": 2.29, "F125": -0.85, "F130": -0.79, "H131": 0.72, "O132": -1.34, "H133": 0.71, "sum over the atoms from the gas": 0.0}, "gap_eV": {"r²SCAN+rVV10": 3.58, "HSE06-D3(BJ)": 4.45}, "dipole_e_Å": -0.06, "other_bonds_since_the_reactants": "Y107–F125 parted"}, {"state": "the path's start", "is": "a minimum", "energy_eV": -1.47, "lengths_Å": {"Y103–F130": 2.33, "O132–H131": 1.4, "O85–H133": 3.45, "F130–H131": 1.02, "O132–H133": 0.99, "Y103–O85": 2.21}}, {"state": "the saddle", "is": "a saddle", "energy_eV": -0.68, "lengths_Å": {"Y103–F130": 2.27, "O132–H131": 1.24, "O85–H133": 1.31, "F130–H131": 1.12, "O132–H133": 1.16, "Y103–O85": 2.33}, "angles_deg": {"H131–F130–Y103": 99, "O85–Y103–F130": 95, "F130–H131–O132": 161, "H133–O132–H131": 97, "O132–H133–O85": 166, "Y103–O85–H133": 84}, "imaginary_wavenumber_per_cm": 777, "stiff_vibrations_per_cm": [1446, 1476, 1627, 1698, 3627], "bonded_neighbours_Å": {"O85": "Y95 2.31, Y103 2.33, Y97 2.36, Y61 2.72", "Y103": "O88 2.21, O83 2.26, O85 2.33, F115 2.26, F130 2.27, F123 2.41, F118 2.58", "F130": "H131 1.12, Y103 2.27", "H131": "F130 1.12, O132 1.24", "O132": "H134 0.97, H133 1.16, H131 1.24, Y95 2.62", "H133": "O132 1.16, Y95 2.29"}, "bader_charges_e": {"O85": -1.43, "Y103": 2.3, "F130": -0.78, "H131": 0.71, "O132": -1.33, "H133": 0.6}, "gap_eV": {"r²SCAN+rVV10": 3.55, "HSE06-D3(BJ)": 4.42}, "dipole_e_Å": -0.16, "other_bonds_since_the_reactants": "Y95–O132 and Y95–H133 formed, and Y95–F114 parted"}, {"state": "the path's end", "is": "a minimum", "energy_eV": -1.17, "lengths_Å": {"Y103–F130": 2.09, "O132–H131": 0.99, "O85–H133": 0.98, "F130–H131": 1.65, "O132–H133": 2.14, "Y103–O85": 2.42}, "stiff_vibrations_per_cm": [1627, 3214, 3520, 3679], "bonded_neighbours_Å": {"O85": "H133 0.98, Y95 2.36, Y103 2.42, Y97 2.43, Y61 2.78", "Y103": "F130 2.09, F115 2.23, F123 2.48, F118 2.57, O88 2.25, O83 2.28, O85 2.42", "F130": "Y103 2.09", "H131": "O132 0.99", "O132": "H134 0.97, H131 0.99, Y95 2.44", "H133": "O85 0.98"}, "bader_charges_e": {"O85": -1.42, "Y103": 2.3, "F130": -0.79, "H131": 0.71, "O132": -1.37, "H133": 0.63}, "gap_eV": {"r²SCAN+rVV10": 3.54, "HSE06-D3(BJ)": 4.42}, "dipole_e_Å": -0.3, "other_bonds_since_the_reactants": "Y95–O132 formed, and Y61–O85 and Y95–F114 parted"}, {"state": "the surface after the step", "is": "a minimum", "lengths_Å": {"Y103–F130": 2.01, "O85–H133": 0.98, "Y103–O85": 2.38}, "stiff_vibrations_per_cm": [3501], "bonded_neighbours_Å": {"O85": "H133 0.98, Y61 2.37, Y103 2.38, Y97 2.54, Y95 2.68", "Y103": "F130 2.01, F115 2.26, F118 2.41, F123 2.44, O88 2.35, O83 2.38, O85 2.38", "F130": "Y103 2.01", "H133": "O85 0.98"}, "bader_charges_e": {"O85": -1.4, "Y103": 2.3, "F130": -0.77, "H133": 0.58}, "gap_eV": {"r²SCAN+rVV10": 3.56, "HSE06-D3(BJ)": 4.43}, "band_edges_from_the_vacuum_eV": {"r²SCAN+rVV10": {"highest_filled": -6.13, "lowest_empty": -2.57}, "HSE06-D3(BJ)": {"highest_filled": -6.83, "lowest_empty": -2.4}}, "dipole_e_Å": -0.47}, {"state": "the leaving gas", "is": "a molecule of H₂O", "lengths_Å": {"O132–H131": 0.96}, "stiff_vibrations_per_cm": [1630, 3782, 3886], "bonded_neighbours_Å": {"H131": "O132 0.96", "O132": "H131 0.96, H134 0.96"}, "bader_charges_e": {"H131": 0.62, "O132": -1.22}, "homo_lumo_gap_eV": {"r²SCAN+rVV10": 7.2, "HSE06-D3(BJ)": 7.96}}]}, "structures": {"about": "Positions in Å of the reacting groups and the atoms that hold them, with the vacuum along +z. The minima and saddles are r²SCAN+rVV10's. The slab is periodic in its plane, so two bonded atoms may be printed a cell apart.", "the path's start": "Y61 3.69 10.80 10.01; O83 5.43 13.96 12.17; O85 3.77 11.03 12.33; O88 1.96 13.91 12.41; Y95 5.64 9.84 12.83; Y97 1.89 9.72 12.94; Y103 3.75 12.98 13.36; F115 3.80 15.18 14.10; F118 5.85 11.82 13.98; F123 1.87 11.76 14.18; F130 3.93 12.75 15.67; H131 3.88 11.78 15.96; O132 3.79 10.43 16.33; H133 3.79 9.81 15.56; H134 2.97 10.27 16.80", "the saddle": "Y61 3.71 10.75 10.00; O83 5.40 13.96 12.16; O85 3.79 10.82 12.72; O88 2.00 13.91 12.39; Y95 5.87 9.83 12.89; Y97 1.80 9.57 13.01; Y103 3.75 13.05 13.41; F115 3.79 15.19 14.14; F118 6.01 11.90 13.87; F123 1.79 11.86 14.16; F130 4.08 12.58 15.61; H131 4.28 11.48 15.52; O132 4.45 10.35 15.03; H133 4.00 10.58 13.98; H134 3.94 9.59 15.35", "the path's end": "Y61 3.71 10.74 9.96; O83 5.41 13.99 12.17; O85 3.79 10.81 12.74; O88 1.99 13.92 12.41; Y95 5.91 9.79 12.95; Y97 1.74 9.55 13.02; Y103 3.78 13.11 13.49; F115 3.79 15.24 14.16; F118 6.02 11.89 13.80; F123 1.78 11.78 14.10; F130 4.07 12.39 15.44; H131 4.80 10.91 15.53; O132 5.10 10.00 15.25; H133 3.80 10.74 13.72; H134 4.39 9.37 15.43"}, "notes_on_the_results": {"doubts": ["The ending has many forms. This is the lowest that a search found in this cell, and an adsorbate may bring about a lower one. The slab's highest filled level lies in its lower half, about 0.6 eV inside the upper half's gap. The slab's lowest empty level lies in its lower half, about 0.6 eV inside the upper half's gap."]}, "run_times": ["search for the step's paths with the learned potential PET-MAD and D3(BJ) (134 atoms): 5,061 s on 16 vCPUs (AMD EPYC).", "starts for a second search with the learned potential PET-MAD and D3(BJ) (134 atoms): 409 s on 8 vCPUs (AMD EPYC).", "searches for saddles and their ends with a learned potential, and not DFT (134 atoms): 74 s on one shared H100.", "single points on a second search's paths with the learned potential PET-MAD and D3(BJ) (134 atoms): 306 s on 4 vCPUs (AMD EPYC).", "r²SCAN+rVV10 relaxation in VASP, with the learned potential PET-MAD choosing the steps, 9 runs (129 to 134 atoms): 932 to 4,597 s each on 32 vCPUs (AMD EPYC, Intel Xeon).", "r²SCAN+rVV10 single point in VASP, after a rough start in RPBE, 13 runs (129 to 134 atoms): 520 to 1,223 s each on 32 vCPUs (AMD EPYC, Intel Xeon).", "r²SCAN+rVV10 relaxation of a molecule in VASP, with the learned potential PET-MAD choosing the steps, 3 runs (2 to 3 atoms): 79 to 127 s each on 8 vCPUs (AMD EPYC, Intel Xeon).", "r²SCAN+rVV10 single point of a molecule in VASP, after a rough start in RPBE, 3 runs (2 to 3 atoms): 91 to 100 s each on 8 vCPUs (AMD EPYC, Intel Xeon).", "r²SCAN+rVV10 search for saddles and their ends in VASP, with the learned potential PET-MAD choosing the steps (134 atoms): 18,654 s on 32 vCPUs (AMD EPYC).", "search for the lowest product with the learned potential PET-MAD and D3(BJ), 2 runs (131 to 134 atoms): 501 to 505 s each on 16 vCPUs (AMD EPYC).", "first guesses at the step's saddles with the learned potential PET-MAD and D3(BJ) (131 atoms): 684 s on 16 vCPUs (AMD EPYC).", "relaxations with a learned potential, and not DFT (131 atoms): 70 s on one shared H100.", "checks of the proposed structures with the learned potential PET-MAD and D3(BJ) (131 atoms): 28 s on 8 vCPUs (AMD EPYC).", "r²SCAN+rVV10 relaxation in VASP, by BFGS steps (131 atoms): 3,546 s on 32 vCPUs (AMD EPYC).", "rev-vdW-DF2 single point in VASP, after a rough start in RPBE, 6 runs (129 to 134 atoms): 475 to 751 s each on 16 vCPUs (AMD EPYC, Intel Xeon).", "RPBE single point in VASP, after a rough start in RPBE, 6 runs (129 to 134 atoms): 409 to 781 s each on 16 vCPUs (AMD EPYC, Intel Xeon).", "HSE06-D3(BJ) single point in VASP, after a rough start in RPBE, 6 runs (129 to 134 atoms): 1,502 to 3,056 s each on 32 vCPUs (AMD EPYC, Intel Xeon).", "rev-vdW-DF2 single point of a molecule in VASP, after a rough start in RPBE, 3 runs (2 to 3 atoms): 29 to 38 s each on 8 vCPUs (AMD EPYC, Intel Xeon).", "RPBE single point of a molecule in VASP, after a rough start in RPBE, 3 runs (2 to 3 atoms): 13 to 20 s each on 8 vCPUs (AMD EPYC, Intel Xeon).", "HSE06-D3(BJ) single point of a molecule in VASP, after a rough start in RPBE, 3 runs (2 to 3 atoms): 21 to 30 s each on 8 vCPUs (AMD EPYC, Intel Xeon).", "r²SCAN+rVV10 force constants by finite differences in VASP, 5 runs (129 to 134 atoms): 14,458 to 27,799 s each on 32 vCPUs (AMD EPYC, Intel Xeon).", "r²SCAN+rVV10 force constants by finite differences in VASP, 3 runs (2 to 3 atoms): 263 to 425 s each on 8 vCPUs (AMD EPYC, Intel Xeon)."]}